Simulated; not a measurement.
{"formula": "Ta7Co6", "space_group": "R-3m", "property": "a calculation that gave no result", "of": {"calculation": "the vibrations' shifts with pressure"}, "method": {"name": "the vibrations' shifts with pressure, for the crystal as relaxed in r²SCAN", "program": "dft"}, "notes": ["The remaining notes are on the crystal's structure and ground state.", "r²SCAN puts the magnetic metals Cr, Fe and Co too low in energy beside many of their compounds, so one that has been made can seem unstable, most of all where that element is among its competing phases."], "caution": "The crystal's structure or ground state is in some doubt; see the notes after the results.", "structure": {"cell": {"a": 4.94, "c": 26.118}, "sites": [["Ta", "3a", 0, 0, 0], ["Ta", "6c", 0, 0, 0.1658], ["Ta", "6c", 0, 0, 0.346], ["Ta", "6c", 0, 0, 0.4501], ["Co", "18h", 0.1627, 0.8373, 0.7449]], "relaxed_in": "r²SCAN", "starting_structure": "a calculated one from the Materials Project"}, "ground_state": {"method": "r²SCAN", "program": "dft", "energy_above_hull_meV_per_atom": 51, "magnetic_order": "ferrimagnetic", "kind_of_order_is_decided_in_this_method": false}, "notes_on_the_results": {"notes": ["The force constants of the relaxed, squeezed and stretched cells couldn't all be had. The electrons, or their response, did not reach self-consistency.", "The remaining notes are on the crystal's structure and ground state.", "The magnetic order is undecided, since the lowest states are too close to rank with confidence. DFT often gives a metal weak moments that the real one lacks, so this one's may not be real.", "In its magnetic order, a distortion strains the crystal by up to 0.6%, which is averaged out in the structure that is given."]}, "run_times": {"this_calculation": ["r²SCAN relaxation in a fixed cell, 11 runs (13 atoms, 500 k-points, spin-polarised): from 73 s to 2.5 min (both of those: 4 steps) on 16 vCPUs, summing to 19 min.", "r²SCAN finite-difference Γ-point phonons with their ground state, with its SCF unconverged, 2 runs (13 atoms, 500 k-points, spin-polarised): 28 min to 3.0 h each on 16 vCPUs (AMD EPYC).", "Together these used 61 vCPU-hours."]}}